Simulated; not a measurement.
{"formula": "Fe2CoSi", "space_group": "Pmmm", "property": "magnetic moments under pressure", "method": {"name": "r²SCAN, from cells of slightly less and more volume with the shape and atoms relaxed, at 0 K", "program": "dft", "known_error": "In our tests of r²SCAN on three strongly magnetic metals, the net moment's fall with pressure was within 12% of the measured one in two of them, but three times too small in YFe₂, and in 29 crystals whose d ln m/d ln V was 1 or more, another meta-GGA found no magnetic order in half, and typically differed by a factor of two in the rest."}, "notes": ["The remaining notes are on the crystal's structure and ground state.", "r²SCAN puts the magnetic metals Cr, Fe and Co too low in energy beside many of their compounds, so one that has been made can seem unstable, most of all where that element is among its competing phases.", "r²SCAN can give a metal moments that are too large, or that the real one lacks, and can choose the wrong order."], "caution": "Some of these results are doubtful; see the notes after them.", "structure": {"cell": {"a": 2.839, "b": 3.918, "c": 3.946}, "sites": [["Fe", "1a", 0, 0, 0], ["Fe", "1f", 0.5, 0.5, 0], ["Co", "1d", 0.5, 0, 0.5], ["Si", "1g", 0, 0.5, 0.5]], "relaxed_in": "r²SCAN", "starting_structure": "a calculated one from the Alexandria database"}, "values": {"log_moment_slope_with_log_volume": null, "hydrostatic_bulk_modulus_GPa": null}, "ground_state": {"method": "r²SCAN", "program": "dft", "energy_above_hull_meV_per_atom": 76, "magnetic_order": "ferromagnetic"}, "notes_on_the_results": {"notes": ["Under pressure the cell's shape doesn't follow smoothly, so the numbers that follow may be far off, and don't count as results. With 2% less and more volume (steps of 0.02 in ln V), and the shape and atoms relaxed, in the same magnetic order, the pressure changes by +3.86 and −3.44 GPa, which is a bulk modulus of 183 GPa. Each 1% of volume changes a by 0.50%, b by 0.20% and c by 0.30%. The integral of the spin density's size, which is 1.66 μB per atom, changes by −2.65% when squeezed and by +2.58% when stretched, so d ln m/d ln V is 1.31. The net moment changes by −0.159 and +0.161 μB per formula unit.", "The remaining notes are on the crystal's structure and ground state.", "Another structure of this formula, one from the Materials Project in space group F-43m, lies 63 meV per atom below the crystal."]}, "run_times": {"this_property": ["r²SCAN relaxation in a fixed cell, 8 runs (4 atoms, 4,608 k-points, spin-polarised, 1 step): 15 to 21 s each on 16 vCPUs, summing to 2.4 min."]}}